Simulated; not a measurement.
{"formula": "Sc3Ir2Cu", "space_group": "P4/mmm", "property": "Mössbauer parameters", "of": {"nucleus": "193Ir"}, "method": {"name": "r²SCAN", "program": "dft", "known_error": "These runs use's own PAW data, which differ from the ground state's."}, "notes": ["Spin–orbit coupling is left out, which can move the gradients at and beside Ir. In our tests it moved some heavy elements' by next to nothing, and Bi's in Bi₂Se₃ by over half."], "structure": {"cell": {"a": 3.173, "c": 9.969}, "sites": [["Sc", "1a", 0, 0, 0], ["Sc", "2g", 0, 0, 0.33], ["Ir", "2h", 0.5, 0.5, 0.1672], ["Cu", "1d", 0.5, 0.5, 0.5]], "relaxed_in": "r²SCAN", "starting_structure": "a calculated one from the Alexandria database"}, "values": {"sites": {"Ir": {"isomer_shift_mm_per_s": 1.34, "quadrupole_splitting_mm_per_s": 0.83, "Vzz_1e21_V_per_m2": 5.39, "asymmetry": 0, "Vzz_axis": "along c"}}}, "ground_state": {"method": "r²SCAN", "program": "dft", "energy_above_hull_meV_per_atom": 16, "magnetic_order": "none"}, "notes_on_the_results": {"notes": ["The parameters are for atoms at rest. Velocities are for the γ ray of 73 keV. The splitting has the sign of eQVzz, for the ground level's tabulated quadrupole moment Q of +751 mb (Stone, IAEA, INDC(NDS)-0833, 2021).", "At Ir, a coarser mesh of k-points changes the quadrupole splitting by 0.05 mm/s.", "By Löwdin's projections in the DFT code, Ir's d orbitals hold 8.12 electrons, and dxy + dx²−y² − (dxz + dyz)/2 − dz² is −0.06, with z along the axis of Vzz. These counts move charge from anions to cations, so they compare only between sites with like neighbours, and to about 0.03 electron. A positive imbalance makes Vzz more positive, but uneven p orbitals, which aren't counted, often outweigh it.", "The isomer shift is against Ir metal, from the density at the nucleus by a straight line that is fitted to the measured shifts of 7 sites. So few sites make the known error itself unsure, and five of them are complex ions, which we calculated in salts of our own choice."]}, "run_times": {"this_property": ["r²SCAN single point with electric field gradients (6 atoms, 3,888 k-points): 47 s on 4 vCPUs (Intel Xeon).", "r²SCAN single point with electric field gradients on a coarser k-mesh as a check (6 atoms, 1,800 k-points): 28 s on 4 vCPUs (Intel Xeon).", "r²SCAN single point (6 atoms, 864 k-points): 21 s on 4 vCPUs (Intel Xeon).", "Together these used 6.4 vCPU-minutes."]}}